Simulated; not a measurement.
{"series": "Ions by the loss of Cl from ZrCl₃₋ₙ(OH)ₙ, in the gas", "what_changes": "the number of Cl ligands that OH replaces, n", "about": "These values are gathered from the members' own records, and the series may have further members that aren't given here. A pair of members is compared in the methods that have both. The methods disagree on it if two put it in opposite orders, each by more than any stated margin, and it's otherwise too close to tell if one is within that margin. Signs are counted likewise. A percentage is null where the mean size is within the margin. Agreement between methods doesn't show that they're right.", "quantities": [{"quantity": "the threshold at 0 K of dissociative attachment, with the electron on what is lost, in eV", "methods_and_checks": ["A threshold is the least energy that an electron has to bring for the parts at rest, with no barrier or resonance calculated, and a negative one means that the step gives out energy. Single points in PySCF, in a triple-zeta basis with diffuse functions (quadruple zeta for CCSD(T)), on ωB97X-D3(BJ) structures, with a shared spin–orbit shift and, unless the value is vertical, zero-point energy. A member may never have been made. Each ion has the lowest form that any start reached. Other isomers weren't searched for, and may lie lower. Thresholds of attachment aren't checked against measurements."], "members": [{"member": "e⁻ + ZrCl3 → ZrCl2 + Cl⁻", "ωB97M-V": 1.68, "PBE0-D3(BJ)": 1.69, "r²SCAN-D4": 1.72, "B2GP-PLYP-D3(BJ)": 1.78, "CCSD(T)": 1.76}, {"member": "e⁻ + ZrCl2(OH) → ZrCl(OH) + Cl⁻", "note": "The singlet of ZrCl(OH) lies too close to its triplet to be sure of its spin.", "ωB97M-V": 1.81, "PBE0-D3(BJ)": 1.78, "r²SCAN-D4": 1.8, "B2GP-PLYP-D3(BJ)": 1.87, "CCSD(T)": 1.85}, {"member": "e⁻ + ZrCl(OH)2 → Zr(OH)2 + Cl⁻", "note": "The methods disagree on the spin of Zr(OH)2: the singlet is lower in ωB97M-V, by up to 0.05 eV. The relaxed Zr(OH)2 is taken as the triplet in every method.", "ωB97M-V": 1.93, "PBE0-D3(BJ)": 1.88, "r²SCAN-D4": 1.89, "B2GP-PLYP-D3(BJ)": 1.98, "CCSD(T)": 1.96}], "agreement": {"margin": 0.05, "all methods": {"on_each_member's_sign": {"agree": 3, "disagree": 0}, "on_each_pair's_order": {"agree": 3, "disagree": 0}}, "PBE0-D3(BJ) against ωB97M-V": {"on_each_member's_sign": {"agree": 3, "disagree": 0}, "on_each_pair's_order": {"agree": 3, "disagree": 0}, "mean_difference": -0.0233, "mean_absolute_difference_as_percent_of_the_mean_size": 1.7, "mean_absolute_difference_in_changes_between_members_as_percent_of_their_mean_size": 24.0}, "r²SCAN-D4 against ωB97M-V": {"on_each_member's_sign": {"agree": 3, "disagree": 0}, "on_each_pair's_order": {"agree": 3, "disagree": 0}, "mean_difference": -0.00333, "mean_absolute_difference_as_percent_of_the_mean_size": 1.7, "mean_absolute_difference_in_changes_between_members_as_percent_of_their_mean_size": 32.0}, "B2GP-PLYP-D3(BJ) against ωB97M-V": {"on_each_member's_sign": {"agree": 3, "disagree": 0}, "on_each_pair's_order": {"agree": 3, "disagree": 0}, "mean_difference": 0.07, "mean_absolute_difference_as_percent_of_the_mean_size": 3.9, "mean_absolute_difference_in_changes_between_members_as_percent_of_their_mean_size": 20.0}, "CCSD(T) against ωB97M-V": {"on_each_member's_sign": {"agree": 3, "disagree": 0}, "on_each_pair's_order": {"agree": 3, "disagree": 0}, "mean_difference": 0.05, "mean_absolute_difference_as_percent_of_the_mean_size": 2.8, "mean_absolute_difference_in_changes_between_members_as_percent_of_their_mean_size": 20.0}}}, {"quantity": "the threshold at 0 K of dissociative ionisation, in eV", "methods_and_checks": ["A threshold is the least energy that an electron has to bring for the parts at rest, with no barrier or resonance calculated, and a negative one means that the step gives out energy. Single points in PySCF, in a triple-zeta basis with diffuse functions (quadruple zeta for CCSD(T)), on ωB97X-D3(BJ) structures, with a shared spin–orbit shift and, unless the value is vertical, zero-point energy. A member may never have been made. Each ion has the lowest form that any start reached. Other isomers weren't searched for, and may lie lower. The check that follows covers only the members that are marked as within it. On 16 measured thresholds of dissociative ionisation (of halomethanes, three hydrides and three carbonyls), ωB97M-V is off by a mean of 0.25 eV (2.1%), which passes the limit of 3% that was set beforehand, as do its trends."], "members": [{"member": "e⁻ + ZrCl3 → ZrCl2⁺ + Cl + 2 e⁻", "ωB97M-V": 12.47, "PBE0-D3(BJ)": 12.44, "r²SCAN-D4": 12.49, "B2GP-PLYP-D3(BJ)": 12.52, "CCSD(T)": 12.54}, {"member": "e⁻ + ZrCl2(OH) → ZrCl(OH)⁺ + Cl + 2 e⁻", "ωB97M-V": 12.03, "PBE0-D3(BJ)": 11.99, "r²SCAN-D4": 12.04, "B2GP-PLYP-D3(BJ)": 12.08, "CCSD(T)": 12.1}, {"member": "e⁻ + ZrCl(OH)2 → Zr(OH)2⁺ + Cl + 2 e⁻", "ωB97M-V": 11.56, "PBE0-D3(BJ)": 11.52, "r²SCAN-D4": 11.57, "B2GP-PLYP-D3(BJ)": 11.61, "CCSD(T)": 11.63}], "agreement": {"margin": 0.05, "all methods": {"on_each_member's_sign": {"agree": 3, "disagree": 0}, "on_each_pair's_order": {"agree": 3, "disagree": 0}}, "PBE0-D3(BJ) against ωB97M-V": {"on_each_member's_sign": {"agree": 3, "disagree": 0}, "on_each_pair's_order": {"agree": 3, "disagree": 0}, "mean_difference": -0.0367, "mean_absolute_difference_as_percent_of_the_mean_size": 0.3, "mean_absolute_difference_in_changes_between_members_as_percent_of_their_mean_size": 1.1}, "r²SCAN-D4 against ωB97M-V": {"on_each_member's_sign": {"agree": 3, "disagree": 0}, "on_each_pair's_order": {"agree": 3, "disagree": 0}, "mean_difference": 0.0133, "mean_absolute_difference_as_percent_of_the_mean_size": 0.1, "mean_absolute_difference_in_changes_between_members_as_percent_of_their_mean_size": 1.1}, "B2GP-PLYP-D3(BJ) against ωB97M-V": {"on_each_member's_sign": {"agree": 3, "disagree": 0}, "on_each_pair's_order": {"agree": 3, "disagree": 0}, "mean_difference": 0.05, "mean_absolute_difference_as_percent_of_the_mean_size": 0.4, "mean_absolute_difference_in_changes_between_members_as_percent_of_their_mean_size": 0.0}, "CCSD(T) against ωB97M-V": {"on_each_member's_sign": {"agree": 3, "disagree": 0}, "on_each_pair's_order": {"agree": 3, "disagree": 0}, "mean_difference": 0.07, "mean_absolute_difference_as_percent_of_the_mean_size": 0.6, "mean_absolute_difference_in_changes_between_members_as_percent_of_their_mean_size": 0.0}}}, {"quantity": "the threshold at 0 K of dissociative attachment, with the electron on what remains, in eV", "methods_and_checks": ["A threshold is the least energy that an electron has to bring for the parts at rest, with no barrier or resonance calculated, and a negative one means that the step gives out energy. Single points in PySCF, in a triple-zeta basis with diffuse functions (quadruple zeta for CCSD(T)), on ωB97X-D3(BJ) structures, with a shared spin–orbit shift and, unless the value is vertical, zero-point energy. A member may never have been made. Each ion has the lowest form that any start reached. Other isomers weren't searched for, and may lie lower. Thresholds of attachment aren't checked against measurements."], "members": [{"member": "e⁻ + ZrCl3 → ZrCl2⁻ + Cl", "ωB97M-V": 3.72, "PBE0-D3(BJ)": 3.95, "r²SCAN-D4": 3.96, "B2GP-PLYP-D3(BJ)": 3.82, "CCSD(T)": 3.7}, {"member": "e⁻ + ZrCl2(OH) → ZrCl(OH)⁻ + Cl", "ωB97M-V": 4.3, "PBE0-D3(BJ)": 4.46, "r²SCAN-D4": 4.52, "B2GP-PLYP-D3(BJ)": 4.36, "CCSD(T)": 4.22}, {"member": "e⁻ + ZrCl(OH)2 → Zr(OH)2⁻ + Cl", "ωB97M-V": 4.86, "PBE0-D3(BJ)": 4.96, "r²SCAN-D4": 5.05, "B2GP-PLYP-D3(BJ)": 4.91, "CCSD(T)": 4.75}], "agreement": {"margin": 0.05, "all methods": {"on_each_member's_sign": {"agree": 3, "disagree": 0}, "on_each_pair's_order": {"agree": 3, "disagree": 0}}, "PBE0-D3(BJ) against ωB97M-V": {"on_each_member's_sign": {"agree": 3, "disagree": 0}, "on_each_pair's_order": {"agree": 3, "disagree": 0}, "mean_difference": 0.163, "mean_absolute_difference_as_percent_of_the_mean_size": 3.8, "mean_absolute_difference_in_changes_between_members_as_percent_of_their_mean_size": 11.4}, "r²SCAN-D4 against ωB97M-V": {"on_each_member's_sign": {"agree": 3, "disagree": 0}, "on_each_pair's_order": {"agree": 3, "disagree": 0}, "mean_difference": 0.217, "mean_absolute_difference_as_percent_of_the_mean_size": 5.0, "mean_absolute_difference_in_changes_between_members_as_percent_of_their_mean_size": 4.4}, "B2GP-PLYP-D3(BJ) against ωB97M-V": {"on_each_member's_sign": {"agree": 3, "disagree": 0}, "on_each_pair's_order": {"agree": 3, "disagree": 0}, "mean_difference": 0.07, "mean_absolute_difference_as_percent_of_the_mean_size": 1.6, "mean_absolute_difference_in_changes_between_members_as_percent_of_their_mean_size": 4.4}, "CCSD(T) against ωB97M-V": {"on_each_member's_sign": {"agree": 3, "disagree": 0}, "on_each_pair's_order": {"agree": 3, "disagree": 0}, "mean_difference": -0.07, "mean_absolute_difference_as_percent_of_the_mean_size": 1.6, "mean_absolute_difference_in_changes_between_members_as_percent_of_their_mean_size": 7.9}}}]}